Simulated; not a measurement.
{"formula": "Pd4Ge", "space_group": "P-1", "property": "relaxed structure and formation energy", "method": {"name": "r²SCAN", "program": "dft", "known_error": "On alloys and other crystals with few anions or none in our tests, it missed measured formation enthalpies by 0.05 eV per atom and volumes by 1.5% on average."}, "notes": ["A learned potential took the relaxation's first steps, and DFT finished it. No distortion of lower symmetry was looked for, except any that an order of spins or orbitals brings, so the crystal may be unstable against one.", "The hull is built from a list of measured and predicted phases of these elements, in the same method. Most of those were relaxed by a learned potential and then loosely by DFT, which in a few left the potential's cell as it was.", "In our tests the cohesive energies of 22 transition metals missed by 0.4 eV per atom on average, and a compound carries its elements' errors in proportion.", "The states at the Fermi level are averaged over about 0.1 eV.", "A label such as Pd1 counts that element's sites, in the structure's order.", "The formation energy is relative to fcc Pd (ferromagnetic in r²SCAN, unlike the real metal; the moments lower it by about 10 meV per atom) and diamond Ge.", "Our list of phases has no other structure of this formula, so none was compared."], "values": {"formation_energy_eV_per_atom": -0.336, "energy_above_hull_meV_per_atom": 26, "cohesive_energy_eV_per_atom": 4.39, "band_gap_eV": 0.0, "states_at_fermi_level_per_eV_per_atom": 0.47, "unenhanced_sommerfeld_coefficient_mJ_per_K2_per_mol_of_atoms": 1.12, "density_g_per_cm3": 11.08, "volume_Å3_per_atom": 14.94, "magnetic_order": "none", "dimensions_of_bonding": 3, "is_polar": false, "nearest_neighbours_Å": {"Pd–Ge": 2.47}, "neighbours": {"Pd1": "2 Ge at 2.47 and 2.72 Å and 10 Pd at 2.72 to 3.07 Å", "Pd2": "3 Ge (1 at 2.50, 1 at 2.55 and 1 at 2.99 Å) and 9 Pd at 2.73 to 2.95 Å [distorted anticuboctahedron]", "Pd3": "2 Ge at 2.54 and 2.61 Å and 10 Pd at 2.81 to 2.95 Å", "Pd4": "2 Ge at 2.52 and 2.53 Å and 10 Pd at 2.72 to 2.95 Å [distorted anticuboctahedron]", "Ge": "9 Pd at 2.47 to 2.99 Å"}, "shortest_distances_of_other_pairs_Å": {"Ge–Ge": 3.48}, "lowest_mixture_of_other_formulas": [{"formula": "Pd5Ge", "space_group": "C2/m", "share_of_atoms": 0.6, "formation_energy_eV_per_atom": -0.31, "structure_is_from": "the Materials Project"}, {"formula": "Pd3Ge", "space_group": "Pnma", "share_of_atoms": 0.4, "formation_energy_eV_per_atom": -0.439, "structure_is_by_analogy": true}], "energy_above_that_mixture_meV_per_atom": 26}, "structure": {"cell": {"a": 5.266, "b": 5.292, "c": 6.557, "alpha": 66.78, "beta": 78.36, "gamma": 62.85}, "sites": [["Pd", "2i", 0.0045, 0.1822, 0.0999], ["Pd", "2i", 0.1677, 0.4194, 0.3252], ["Pd", "2i", 0.2926, 0.787, 0.4976], ["Pd", "2i", 0.4762, 0.3026, 0.9208], ["Ge", "2i", 0.2926, 0.101, 0.7213]], "relaxed_in": "r²SCAN", "before_relaxation": {"source": "a calculated one from the Alexandria database", "space_group": "P-1", "cell": {"a": 5.322, "b": 5.335, "c": 6.606, "alpha": 66.84, "beta": 77.98, "gamma": 62.86}, "sites": [["Pd", "2i", 0.004, 0.1854, 0.0978], ["Pd", "2i", 0.1714, 0.4151, 0.3264], ["Pd", "2i", 0.2886, 0.7846, 0.497], ["Pd", "2i", 0.4782, 0.3023, 0.9204], ["Ge", "2i", 0.2939, 0.1, 0.7215]]}}, "notes_on_the_results": {"notes": ["The relaxed crystal is itself among the listed phases, one from Alexandria.", "No lower state came from starting with parallel spins."]}, "run_times": {"relaxation_and_ground_state": ["The learned potential PET-MAD, first guess at the structure, which DFT may not use (10 atoms): 11 s on 4 vCPUs (AMD EPYC).", "r²SCAN single point (10 atoms, 75 k-points, spin-polarised): 72 s on 4 vCPUs (AMD EPYC).", "r²SCAN single point, 4 runs (10 atoms): from 17 s (245 k-points, light settings) to 73 s (245 k-points, spin-polarised, light settings) on 16 vCPUs (AMD EPYC), summing to 2.7 min.", "r²SCAN relaxation (10 atoms, 245 k-points, 6 steps): 36 s on 16 vCPUs (AMD EPYC).", "r²SCAN single point with band energies (10 atoms, 320 k-points, bands at 817 k-points): 56 s on 16 vCPUs (AMD EPYC).", "Together these used 73 vCPU-minutes."]}}